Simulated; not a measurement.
{"formula": "Er3Cu4Sn4", "space_group": "Immm", "property": "plasma frequency and Fermi velocity", "method": {"name": "r²SCAN", "program": "Our DFT code and BoltzTraP2 26.3.1", "known_error": "In our tests on 28 metals, its plasma frequencies missed the measured ones by 13% in the median and were mostly too high, most of all in the magnets Fe and FeSn, at 1.7 and 2.6 times the measured."}, "notes": ["BoltzTraP2 interpolated the bands from 454 irreducible k-points. The sums over the Fermi surface are at 300 K, without spin–orbit coupling. The plasma frequency is Drude's, unscreened. All electrons are taken to have one mean free path λ, which isn't calculated. Correlations that make electrons heavier are left out.", "The remaining notes are on the crystal's structure and ground state.", "Er is calculated as trivalent, with its 4f electrons held in the core, so their moment and levels are left out. Its PAW file is pslibrary's, regenerated with an added f projector that was set by agreement with VASP.", "r²SCAN puts grey tin, the reference for Sn, about 0.1 eV per atom too far below white tin, the metal (against the real difference in Mehl et al., arXiv:2010.07168). So a metal's formation energy can be about 0.1 eV too high for each Sn atom, as our fit to measured intermetallics also finds, with a wide scatter. That changes its energy above the hull only where elemental Sn is a competing phase.", "The ground state's values with spin–orbit coupling are our DFT code's without it, plus the changes that VASP finds in r²SCAN, since our DFT code can't add it with our PAW files that hold 4f electrons in the core."], "values": {"plasma_frequency_eV": 3.2, "rms_fermi_velocity_1e5_m_per_s": 6.43, "resistivity_times_mean_free_path_1e-16_ohm_m2": 32.9, "lowest_plasma_frequency_eV": 2.55, "highest_plasma_frequency_eV": 3.89, "resistivity_times_mean_free_path_along_best_axis_1e-16_ohm_m2": 23.8, "resistivity_times_mean_free_path_along_worst_axis_1e-16_ohm_m2": 49.2}, "structure": {"cell": {"a": 4.412, "b": 6.894, "c": 14.533}, "sites": [["Er", "2a", 0, 0, 0], ["Er", "4j", 0.5, 0, 0.3686], ["Cu", "8l", 0, 0.3119, 0.3288], ["Sn", "4h", 0, 0.2032, 0.5], ["Sn", "4i", 0, 0, 0.2162]], "relaxed_in": "r²SCAN", "starting_structure": "a calculated one from the Materials Project"}, "ground_state": {"method": "r²SCAN", "program": "our DFT code", "energy_above_hull_meV_per_atom": 18, "magnetic_order_without_4f_moments": "none"}, "notes_on_the_results": {"notes": ["The plasma frequency is 3.89 eV along a, 3.02 along b and 2.55 along c, with a root mean square of 3.20. On their own k-mesh, these sums have 0.19 states per eV and atom at the Fermi level.", "The resistivity times λ is 23.8 × 10⁻¹⁶ Ω m² along a, 34.8 along b and 49.2 along c, with a harmonic mean of 32.9."]}, "run_times": {"this_property": ["Our DFT code, r²SCAN single point with band energies, 5 runs (11 atoms, 192 k-points): from 10 s (bands at 77 k-points) to 27 s (bands at 320 k-points) on 16 vCPUs (AMD EPYC), summing to 1.7 min.", "BoltzTraP2, band interpolation and Boltzmann transport, 3 runs (11 atoms, 4 bands): from 5 s (77 irreducible k-points) to 6 s (454 irreducible k-points) on 4 vCPUs (AMD EPYC), summing to 16 s.", "Together these used 28 vCPU-minutes."]}}